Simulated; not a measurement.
{"formula": "C4H6CuN8", "space_group": "P2_1/c", "property": "effective masses", "method": {"name": "r²SCAN+rVV10 without spin–orbit coupling or phonons, as the bare bands' conductivity masses, averaged over each edge's carriers at 300 K", "program": "The DFT code and BoltzTraP2 26.3.1"}, "notes": ["The layers lie in the bc plane.", "A carrier's mass is the harmonic mean over directions.", "The distance to the next band is the least at one k-point, among the states within 0.1 eV of the edge.", "A density-of-states mass is that of one band with both spins which would hold as many carriers.", "The moments are held in their order, which a real crystal may have lost at 300 K. Another order, even of nearly the same energy, can halve or double a heavy mass.", "Values are capped at 50 mₑ. A heavier mass is only rough, and the interpolation's noise can make it far too light.", "The remaining notes are on the crystal's structure and ground state.", "Without a U, the gap in r²SCAN+rVV10 of a compound with moments on an open d shell can be several times too narrow.", "r²SCAN+rVV10 can choose the wrong magnetic order, or give one to a crystal that really has none."], "caution": "Some of these results are doubtful; see the notes after them.", "structure": {"cell": {"a": 6.709, "b": 9.668, "c": 6.736, "beta": 110.38}, "sites": [["Cu", "2a", 0, 0, 0], ["C", "4e", 0.1375, 0.2133, 0.4071], ["C", "4e", 0.2612, 0.505, 0.0179], ["N", "4e", 0.1141, 0.1667, 0.9052], ["N", "4e", 0.1482, 0.0826, 0.3792], ["N", "4e", 0.2788, 0.5922, 0.5501], ["N", "4e", 0.3565, 0.5941, 0.1282], ["H", "4e", 0.2956, 0.6905, 0.6088], ["H", "4e", 0.3075, 0.5959, 0.4107], ["H", "4e", 0.3938, 0.5317, 0.6522]], "relaxed_in": "r²SCAN+rVV10", "starting_structure": "a measured one from the Crystallography Open Database"}, "values": {"electron_mass_mₑ": 22, "electron_masses_by_direction_mₑ": {"along b": 13, "at 5° from c": 24, "at 5° from the normal to the bc plane": "over 50"}, "electron_mass_within_layers_mₑ": 17, "electron_density_of_states_mass_mₑ": 7.6, "effective_density_of_conduction_states_at_300_K_per_cm3": 5.2e+20, "conduction_bottom_at": "Γ", "distance_to_the_next_conduction_band_of_its_spin_eV": 0.0, "distance_to_the_conduction_bottom_of_the_other_spin_eV": 2.76, "hole_mass_mₑ": 14, "hole_masses_by_direction_mₑ": {"along b": 8.0, "along a": 18, "normal to the ab plane": 36}, "hole_mass_within_layers_mₑ": 13, "hole_density_of_states_mass_mₑ": 8.3, "effective_density_of_valence_states_at_300_K_per_cm3": 6e+20, "valence_top_at": "Γ", "distance_to_the_next_valence_band_of_its_spin_eV": 0.0, "distance_to_the_valence_top_of_the_other_spin_eV": 0.19}, "ground_state": {"method": "r²SCAN+rVV10", "program": "dft", "energy_above_hull_meV_per_atom": 222, "magnetic_order": "ferromagnetic", "kind_of_order_is_decided_in_this_method": false}, "notes_on_the_results": {"notes": ["Electrons, whose edge lies at Γ: 12.9 mₑ along b, 24.0 at 5° from c and 54 at 5° from the normal to the bc plane, with a harmonic mean of 21.8. Within the layers the mass runs from 12.9 mₑ along b to 24.1 along c, with a harmonic mean of 16.8. Their density-of-states mass, that of one band with both spins which would hold as many carriers as all their valleys do, is 7.59 mₑ. At the edge's own wavevector, the next band of its spin lies 0.11 eV higher. Among the states within 0.1 eV of the edge, that vertical distance falls to zero. The other spin's edge lies about 2.76 eV higher.", "The gap of these bands, 1.78 eV, is well under HSE06's, 3.87, but HSE06 can overstate the gaps of such compounds, so either may be the nearer.", "The remaining notes are on the crystal's structure and ground state.", "Its volume ends 10% smaller and its cell's c ends 7% shorter than in the measured structure from which it began. The calculation leaves out thermal and zero-point expansion.", "The magnetic order is undecided, since the lowest states are too close to rank with confidence.", "The gap depends on the order: in r²SCAN+rVV10 and on the same k-points, another state, with opposed spins and no net moment, has a gap that is 0.08 eV wider."], "on_the_method": {"known_error": "We have no test on magnets or on bands as narrow as its electrons' and holes', whose masses depend strongly on the functional, and whose real carriers often hop as small polarons."}}, "run_times": {"this_property": ["r²SCAN+rVV10 single point with band energies, 6 runs (38 atoms, 96 k-points, spin-polarised): from 21 s (bands at 1 k-point) to 64 s (bands at 320 k-points) on 16 vCPUs (AMD EPYC), summing to 4.0 min.", "BoltzTraP2, band interpolation and Boltzmann transport (38 atoms, 6 bands, 280 irreducible k-points): 4 s on 4 vCPUs (AMD EPYC).", "Together these used 65 vCPU-minutes."]}}